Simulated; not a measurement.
{"formula": "Zr2NbPd", "space_group": "P4/mmm", "property": "surface energy and work function", "of": {"face": "(1 0 1)", "termination": "half a plane of Nb, with Zr at 0.75 Å beneath it as cut"}, "method": {"name": "r²SCAN on a slab", "program": "dft", "known_error": "In our r²SCAN tests, work functions were 0.2 eV too low on average and up to 0.7 (37 faces of 16 crystals), and five elements' mean surface energies within 21% of measurement; compounds' are untested."}, "notes": ["The surface stress is rough: in our test on one face of a metal, it went from 0.8 to 1.9 N/m with the mesh and the thickness.", "The cut leaves half of one plane on each side, and a face that ends in a whole plane can have very different values.", "The cut breaks 15.6 Zr–Nb (2.93 Å), 15.6 Zr–Pd (2.92 Å), 11.7 Zr–Zr (3.37 to 3.38 Å), 3.9 Nb–Nb (3.37 Å), 3.9 Nb–Pd (3.40 Å) and 3.9 Pd–Pd (3.37 Å) bonds per nm², for the two new faces together.", "The slab is bare and stoichiometric. A learned potential (PET-OMat) chose its cut and starting positions, from which r²SCAN relaxed it. A reconstruction may have been missed, and no other thickness was tried."], "values": {"surface_energy_J_per_m2": 1.97, "work_function_eV": 3.47, "tensile_surface_stress_averaged_over_directions_N_per_m": 1.2, "outer_atoms_move_out_from_slab_middle_A": {"Nb": -0.33}}, "structure": {"cell": {"a": 3.371, "c": 6.804}, "sites": [["Zr", "2g", 0, 0, 0.2515], ["Nb", "1c", 0.5, 0.5, 0], ["Pd", "1d", 0.5, 0.5, 0.5]], "relaxed_in": "r²SCAN", "starting_structure": "a calculated one from the Alexandria database", "slab": {"atoms": 40, "thickness_A": 15.1, "surface_cell": {"a": 3.37, "b": 15.19, "gamma": 90.0}}}, "ground_state": {"method": "r²SCAN", "program": "dft", "energy_above_hull_meV_per_atom": 40, "magnetic_order": "none"}, "notes_on_the_results": {"notes": ["Another cut of this face gives 1.97 J/m², as the mean of its two sides."]}, "run_times": {"this_property": ["The learned potential PET-OMat, first guess at the structure, which DFT may not use (4 atoms): 11 s on 4 vCPUs (AMD EPYC).", "The learned potential PET-OMat, screening and relaxations of candidate slabs, 3 runs (at most 112 atoms): from 26 s (1 face) to 1.8 min (14 faces) on 16 vCPUs (AMD EPYC), summing to 2.7 min.", "r²SCAN relaxation in a fixed cell (8 atoms, 121 k-points, cell with vacuum, 4 steps): 38 s on 4 vCPUs (Intel Xeon).", "r²SCAN relaxation in a fixed cell, 5 runs (cell with vacuum): from 30 s (20 atoms, 55 k-points, 4 steps) to 2.2 min (40 atoms, 33 k-points, 5 steps) on 16 vCPUs, summing to 6.2 min.", "r²SCAN single point, 6 runs: from 18 s (4 atoms, 2,890 k-points) to 94 s (8 atoms, 1,496 k-points) on 4 vCPUs (Intel Xeon), summing to 5.4 min.", "r²SCAN single point, 6 runs: from 17 s (8 atoms, 1,530 k-points) to 2.2 min (20 atoms, 136 k-points, cell with vacuum) on 16 vCPUs (Intel Xeon), summing to 7.3 min.", "Together these used 4.7 vCPU-hours.", "These runs were for 6 cuts of its faces together."]}}